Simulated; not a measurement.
{"formula": "Ag2IF·H2O", "space_group": "P2_1", "property": "refractive index and optical absorption", "method": {"name": "r²SCAN+rVV10 by independent particles, moved to HSE06's gap, without excitons, local fields, phonons or spin–orbit coupling", "program": "dft", "known_error": "In our tests on 54 crystals with direct gaps over 1.2 eV, it missed the refractive index measured below the gap by 3% on average, while Abbe numbers were about a quarter too high, and absorption near the edge was often only half the measured."}, "notes": ["If p, d or f levels of I form a band edge, spin–orbit coupling mixes them, which can shrink the spread between polarisations.", "The onsets share the error of HSE06's gap. In our tests on 80 compounds of Cu or Ag, HSE06 missed the measured gap by 0.35 eV on average, and was usually too narrow.", "The remaining notes are on the crystal's structure and ground state.", "r²SCAN+rVV10 puts Cu's and Ag's filled d levels too high, so such a compound's gap is typically 1 to 2 eV too narrow, and can close."], "caution": "Some of these results are doubtful; see the notes after them.", "values": {"refractive_index_at_long_wavelengths": 2.11, "electronic_permittivity": 4.46, "refractive_index_at_589_nm": 2.25, "refractive_index_at_589_nm_by_polarisation": {"perpendicular to the ab plane": 2.01, "along a": 2.34, "along b": 2.39}, "birefringence_at_long_wavelengths": 0.252, "birefringence_at_589_nm": 0.378, "abbe_number": null, "onset_of_direct_absorption_at_1_per_μm_eV": 2.32, "onset_above_band_gap_eV": 0.08, "onset_of_direct_absorption_at_10_per_μm_eV": 3.35, "direct_absorption_at_589_nm_per_μm": 0, "efficiency_of_an_ideal_solar_cell_0.5_μm_thick_by_direct_absorption_percent": 14.7}, "structure": {"cell": {"a": 4.644, "b": 7.849, "c": 6.063, "beta": 97.61}, "sites": [["Ag", "2a", 0.0061, 0, 0.2868], ["Ag", "2a", 0.1017, 0.6342, 0.3007], ["O", "2a", 0.2345, 0.9861, 0.9726], ["H", "2a", 0.2818, 0.8639, 0.9545], ["H", "2a", 0.4196, 1.0525, 0.9953], ["I", "2a", 0.3369, 0.2991, 0.4769], ["F", "2a", 0.3086, 0.6642, -0.0289]], "relaxed_in": "r²SCAN+rVV10", "starting_structure": "a calculated one from the Materials Project"}, "ground_state": {"method": "r²SCAN+rVV10", "program": "dft", "energy_above_hull_meV_per_atom": 0, "magnetic_order": "none"}, "notes_on_the_results": {"notes": ["Every transition is moved up by 0.75 eV, which makes the least direct gap 2.24 eV, as in HSE06. That is also its band gap.", "The transition across r²SCAN+rVV10's least direct gap, at Γ, is allowed: its Kane energy 2|p|²/m is 1.17 eV, as a mean over polarisations.", "Some polarisation reaches 1 per μm at 2.25 eV, and at 2.84 eV all of them do, a spread of 0.60 eV. The first polarisation lies along b and the last at 19° from c, 90° apart.", "Up to 9 eV, the mean ε₂, smoothed, has peaks of 3.5 at 4.6 eV and 5.1 at 6.9 eV.", "The mean index rises by 0.1205 from 656 to 486 nm, for an Abbe number of 10.4, which doesn't count, since the crystal absorbs at or near those wavelengths.", "Sunlight (AM1.5G) offers 10.0 mA/cm² above the band gap of 2.24 eV, of which a film 500 nm thick on a mirror, with no reflection at its front, absorbs 8.3. With only the radiative loss of a perfect absorber with that gap, a film's efficiency would be 14.7%.", "Spin–orbit coupling, which is left out, narrows the least direct gap by 0.11 eV, and may move the onsets by as much.", "The remaining notes are on the crystal's structure and ground state.", "The crystal's relaxation moved far from the starting structure.", "The crystal's strongest bonds, judged by their lengths, formed layers before its relaxation, and now form a three-dimensional network."]}, "run_times": {"this_property": ["HSE06 single point with band energies (14 atoms, 72 k-points, bands at 3 k-points): 47 s on 16 vCPUs (AMD EPYC).", "r²SCAN+rVV10 single point with independent-particle optics, 2 runs (14 atoms, 72 k-points): 52 s (1 k-point for the optics, 19 empty bands) and 14 min (46 empty bands) on 4 vCPUs (AMD EPYC).", "Together these used 73 vCPU-minutes."]}}